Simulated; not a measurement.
{"formula": "Ba2Zn3Ga4Ge", "space_group": "P-4m2", "property": "Bader charges", "method": {"name": "r²SCAN, with Bader's analysis of the density", "program": "our DFT code", "known_error": "In our tests on over 100 crystals, our DFT code's and VASP's mean charges of an element differed by 0.01 e in the median, and by about 0.3 e at most, in perchlorates, where our DFT code's match a calculation with all the electrons."}, "notes": ["Sites are numbered by element in the order of the structure's list, and are given only where an element's atoms differ by 0.05 e or more.", "A Bader charge is not an oxidation state: in a salt it's usually smaller, and in an alloy it also counts how the atoms share the space.", "Our own script averages the atoms' charges, and gives any maximum of the density on a bond between two like atoms of a non-metal or metalloid to those atoms.", "Electrons between the atoms, as in an electride, count as an atom's unless the density has a maximum there."], "values": {"mean_charges_e": {"Ba": 1.21, "Zn": -0.23, "Ga": -0.29, "Ge": -0.57}, "charges_of_unlike_sites_e": {"Zn1": -0.14, "Zn2": -0.28}, "mean_basin_volumes_Å3": {"Ba": 26.0, "Zn": 19.3, "Ga": 21.6, "Ge": 23.7}}, "structure": {"cell": {"a": 4.483, "c": 10.946}, "sites": [["Ba", "2g", 0, 0.5, 0.2469], ["Zn", "1a", 0, 0, 0], ["Zn", "2g", 0, 0.5, 0.6278], ["Ga", "1c", 0.5, 0.5, 0.5], ["Ga", "1d", 0, 0, 0.5], ["Ga", "2g", 0, 0.5, 0.8689], ["Ge", "1b", 0.5, 0.5, 0]], "relaxed_in": "r²SCAN", "starting_structure": "a calculated one from the Alexandria database"}, "ground_state": {"method": "r²SCAN", "program": "our DFT code", "energy_above_hull_meV_per_atom": 63, "magnetic_order": "none"}, "run_times": {"this_property": ["Our DFT code, r²SCAN single point with Bader charges (10 atoms, 384 k-points): 36 s on 4 vCPUs (AMD EPYC)."]}}